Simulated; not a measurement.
{"formula": "Mg2Pt8As", "space_group": "P4/mmm", "property": "relaxed structure and formation energy", "method": {"name": "r²SCAN", "program": "our DFT code", "known_error": "On alloys and other crystals with few anions or none in our tests, it missed measured formation enthalpies by 0.05 eV per atom and volumes by 1.5% on average. Its competing phases and elements may have used any of our builds. Put on one zero, their energies agreed within 0.13 meV per atom in nine of ten, but about one magnetic run in fifty ended in another state."}, "notes": ["A learned potential took the relaxation's first steps, and DFT finished it. No distortion of lower symmetry was looked for, except any that an order of spins or orbitals brings, so the crystal may be unstable against one.", "The values with spin–orbit coupling rest on a further run, with no atom moved. All the others leave it out. In our tests on six compounds, our DFT code and VASP differed by 0.01 eV per atom on average in the coupling's effect on the formation energy.", "The hull is built from a list of measured and predicted phases of these elements, in the same method. Most of those were relaxed by a learned potential and then loosely by DFT, which in a few left the potential's cell as it was.", "In our tests the cohesive energies of 22 transition metals missed by 0.4 eV per atom on average, and a compound carries its elements' errors in proportion.", "The states at the Fermi level are averaged over about 0.1 eV.", "A label such as Pt1 counts that element's sites, in the structure's order.", "The formation energy is relative to hcp Mg, fcc Pt and black As (not its usual form).", "Our list of phases has no other structure of this formula, so none was compared."], "structure": {"cell": {"a": 3.935, "c": 11.099}, "sites": [["Mg", "2g", 0, 0, 0.3209], ["Pt", "2e", 0, 0.5, 0.5], ["Pt", "2h", 0.5, 0.5, 0.3247], ["Pt", "4i", 0, 0.5, 0.144], ["As", "1c", 0.5, 0.5, 0]], "relaxed_in": "r²SCAN", "before_relaxation": {"source": "a guess, made by putting other elements into another crystal's structure, and relaxing or resizing it with learned potentials", "space_group": "P4/mmm", "cell": {"a": 3.939, "c": 11.08}, "sites": [["Mg", "2g", 0, 0, 0.3229], ["Pt", "2e", 0, 0.5, 0.5], ["Pt", "2h", 0.5, 0.5, 0.3231], ["Pt", "4i", 0, 0.5, 0.1419], ["As", "1c", 0.5, 0.5, 0]]}}, "values": {"formation_energy_eV_per_atom": -0.556, "energy_above_hull_meV_per_atom": 8, "cohesive_energy_eV_per_atom": 5.26, "band_gap_eV": 0.0, "states_at_fermi_level_per_eV_per_atom": 0.74, "unenhanced_sommerfeld_coefficient_mJ_per_K2_per_mol_of_atoms": 1.74, "density_g_per_cm3": 16.27, "volume_Å3_per_atom": 15.63, "magnetic_order": "none", "formation_energy_with_spin_orbit_eV_per_atom": -0.521, "band_gap_with_spin_orbit_eV": 0.0, "states_at_fermi_level_with_spin_orbit_per_eV_per_atom": 0.75, "dimensions_of_bonding": 3, "is_polar": false, "nearest_neighbours_Å": {"Pt–As": 2.53, "Pt–Pt": 2.77, "Mg–Pt": 2.78}, "neighbours": {"Mg": "12 Pt (8 at 2.78 and 4 at 2.80 Å) [cuboctahedron]", "Pt1": "8 Pt (4 at 2.77 and 4 at 2.78 Å) and 4 Mg at 2.80 Å [cuboctahedron]", "Pt2": "8 Pt (4 at 2.77 and 4 at 2.81 Å) and 4 Mg at 2.78 Å [cuboctahedron]", "Pt3": "2 As at 2.53 Å, 2 Mg at 2.78 Å and 7 Pt (4 at 2.78, 2 at 2.81 and 1 at 3.20 Å)", "As": "8 Pt at 2.53 Å [AsPt₈ cube]"}, "shortest_distances_of_other_pairs_Å": {"Mg–Mg": 3.94}, "lowest_mixture_of_other_formulas": [{"formula": "MgPt5As", "space_group": "P4/mmm", "share_of_atoms": 0.636, "formation_energy_eV_per_atom": -0.529, "structure_is_from": "the Materials Project"}, {"formula": "MgPt3", "space_group": "Pm-3m", "share_of_atoms": 0.364, "formation_energy_eV_per_atom": -0.625, "structure_is_from": "the Materials Project"}], "energy_above_that_mixture_meV_per_atom": 8}, "notes_on_the_results": {"notes": ["The relaxed crystal is itself among the listed phases, one built by analogy with a form of Pt₈In₂As.", "No lower state came from starting with parallel or opposed spins."]}, "run_times": {"relaxation_and_ground_state": ["The learned potential PET-MAD, first guess at the structure, which DFT may not use (11 atoms): 15 s on 4 vCPUs (AMD EPYC).", "Our DFT code, r²SCAN single point, 10 runs (11 atoms): from 10 s (200 k-points, light settings) to 34 s (196 k-points, spin-polarised, light settings) on 4 vCPUs (AMD EPYC), summing to 3.5 min.", "Our DFT code, r²SCAN single point, 2 runs (22 atoms, spin-polarised, light settings): 19 s (98 k-points) and 22 s (100 k-points) on 16 vCPUs (AMD EPYC).", "Our DFT code, r²SCAN relaxation (11 atoms, 256 k-points, 5 steps): 11 s on 16 vCPUs (AMD EPYC).", "Our DFT code, r²SCAN single point with band energies (11 atoms, 256 k-points, bands at 126 k-points): 13 s on 16 vCPUs (AMD EPYC).", "Our DFT code, r²SCAN single point with density of states (11 atoms, 128 k-points, 1,024-point k-mesh for the density of states): 21 s on 4 vCPUs (AMD EPYC).", "Our DFT code, r²SCAN+SOC single point with density of states (11 atoms, 128 k-points, 1,024-point k-mesh for the density of states): 29 s on 16 vCPUs (AMD EPYC).", "Together these used 41 vCPU-minutes."]}}